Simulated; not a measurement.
{"formula": "Ca2CoPt4Ge3", "space_group": "P-4m2", "property": "magnetic moments under pressure", "method": {"name": "r²SCAN, from cells of slightly less and more volume with the shape and atoms relaxed, at 0 K", "program": "dft", "known_error": "In our tests of r²SCAN on three strongly magnetic metals, the net moment's fall with pressure was within 12% of the measured one in two of them, but three times too small in YFe₂, and in 29 crystals whose d ln m/d ln V was 1 or more, another meta-GGA found no magnetic order in half, and typically differed by a factor of two in the rest."}, "notes": ["The values leave out spin–orbit coupling.", "The remaining notes are on the crystal's structure and ground state.", "r²SCAN puts the magnetic metals Cr, Fe and Co too low in energy beside many of their compounds, so one that has been made can seem unstable, most of all where that element is among its competing phases.", "r²SCAN can give a metal moments that are too large, or that the real one lacks, and can choose the wrong order."], "caution": "Some of these results are doubtful; see the notes after them.", "values": {"log_moment_slope_with_log_volume": 0.49, "hydrostatic_bulk_modulus_GPa": 114}, "structure": {"cell": {"a": 4.157, "c": 10.542}, "sites": [["Ca", "2g", 0, 0.5, 0.2444], ["Co", "1a", 0, 0, 0], ["Pt", "1c", 0.5, 0.5, 0.5], ["Pt", "1d", 0, 0, 0.5], ["Pt", "2g", 0, 0.5, 0.8669], ["Ge", "1b", 0.5, 0.5, 0], ["Ge", "2g", 0, 0.5, 0.6379]], "relaxed_in": "r²SCAN", "starting_structure": "a calculated one from the Alexandria database"}, "ground_state": {"method": "r²SCAN", "program": "dft", "energy_above_hull_meV_per_atom": 44, "magnetic_order": "antiferromagnetic", "kind_of_order_is_decided_in_this_method": false}, "notes_on_the_results": {"notes": ["With 2% less and more volume (steps of 0.02 in ln V), and the shape and atoms relaxed, in the same magnetic order, the pressure changes by +2.39 and −2.18 GPa, which is a bulk modulus of 114 GPa. Each 1% of volume changes a by 0.56% and c by −0.11%.", "The integral of the spin density's size, which is 0.26 μB per atom, changes by −0.98% when squeezed and by +0.97% when stretched, so d ln m/d ln V is 0.49.", "Its elastic constants didn't settle whether the structure is mechanically stable, and these results are for it with its symmetry kept.", "The remaining notes are on the crystal's structure and ground state.", "The magnetic order is undecided, since the lowest states are too close to rank with confidence."]}, "run_times": {"this_property": ["r²SCAN relaxation in a fixed cell, 5 runs (20 atoms, 288 k-points, spin-polarised): from 59 s (2 steps) to 4.5 min (4 steps) on 16 vCPUs, summing to 12 min."]}}